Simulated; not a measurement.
{"film": "amorphous In–Ga–Zn oxide (In:Ga:Zn = 3:1:1)", "defect": "one H in an oxygen vacancy", "method": "Plane-wave PAW DFT in VASP 6.6.1, with the potentials In_d, Ga_d_GW, Zn, O and H, at 450 eV, in a periodic amorphous cell of about 72 metal atoms, made self-consistent at the one k-point (¼, ¼, ¼). Each run begins with a rough one in PBEsol, which in a charged cell gives a BRMIX warning, as it starts from neutral atoms. Every run is a single point at a structure that r²SCAN relaxed in our DFT code, in a cell that a learned potential had quenched. A defect's structure is a minimum from a search about one site. It needn't be the lowest there, nor its charge the stable one. The cell has one defect for about 100 O, and a uniform background cancels any charge. Its O are matched to the perfect film's by the least movement, which also names any vacant site, and a distance from the defect is from the nearest of that site and its H. r²SCAN and LAK are meta-GGAs, and HSE06 is a screened hybrid. A quadrupole coupling, as NMR sees it, is C_Q = eQV_zz/h, where V_zz is the largest principal value in size of the electric field gradient at the nucleus, with the atoms at rest and no spin. η is that tensor's asymmetry, from 0 to 1, and near 1 the sign of C_Q means little. Q is 2.85783 for ²H, −25.58 for ¹⁷O, 772 for ¹¹⁵In, 107 for ⁷¹Ga and 122 for ⁶⁷Zn, in mb (Pyykkö, Mol. Phys. 116, 1328, 2018), the last good to 8%. The cores are frozen, so their polarisation is left out. The atoms described are any H, any hydroxyl's O, the nearest metal to any H on metal and, where electrons are trapped, the nearby metal or pair of metals whose spheres gain most s electrons in r²SCAN. Beside an H, those must also match the metals that hold the electrons in our DFT code. If that leaves no O or no metal, the most changed one is added, which is that within 4 Å whose 1s level the defect moves most, up or down. In, Ga and Zn count as bonded to O within 2.65, 2.35 and 2.5 Å, and to H within 2.45, 2.2 and 2.25, and H to O within 1.3.", "film's_making": "The film is modelled by 8 cubic, periodic and stoichiometric cells of 168 atoms, with no surface and no hydrogen of their own. A learned potential cooled each from a melt, at 10 K/ps from 1,900 to 700 K, at no pressure. r²SCAN relaxed the cells to zero pressure, though a cube keeps a shear stress of about 1 GPa, and aged them: it put a vacancy (neutral, and +2) or a proton at each O, or a hydride beside each metal atom, relaxed, undid that and relaxed again, and kept any form that was over 0.04 eV lower with no O–O or metal–metal bond. A wider search can still find lower ones. A sputtered or ALD film isn't made so, and its structure may differ.", "known_errors": "Against PySCF's r²SCAN with all electrons in 11 small molecules, the gradients at In, Ga and Zn were on average 10 to 12% too small with the usual potentials, and 2 to 4% with semicore ones, which free the next s and p shells. With either they were about 4% too small at O, and 3% too large at H. In four cells of amorphous InGaZnO₄, semicore potentials raised In's by 10%, Ga's by 9% and Zn's by 4%. No value here is corrected for that. In five defects' cells with the usual potentials, a cutoff of 600 eV or four k-points moved an element's in r²SCAN by under 1% on average. No larger cell was tried, and no second code has repeated a film.", "lab_check": "Against seven measured couplings of Zn, Ga and O in crystalline oxides and hydroxides, r²SCAN's median miss was 20%, which misses our bar of 15%, LAK's 20% and HSE06's 18%. r²SCAN's were 20 to 26% too small at three Ga, 43% at the one Zn, and up to 17% too large at three O. With semicore potentials, which we tried afterwards, its median miss was 18%. We found none at In or H, or in a film.", "series": "Quadrupole couplings: single H atoms in oxygen vacancies in amorphous In–Ga–Zn oxide (In:Ga:Zn = 3:1:1)", "cell": {"name": "cell 2, site 159, from a later search", "atoms_with_no_defect": "In42 Ga14 Zn14 O98", "side_Å": 12.91, "film's_density_g/cm³": 6.27}, "charge": "−1", "hydrogen_is": "H on metal", "metals_about_the_vacant_site_in_the_perfect_film": "In2Zn2", "atoms_within_4_Å_of_the_defect_or_described_below,_by_their_numbers_in_this_cell,_xyz_in_Å": "the vacant site: -0.18 -0.53 0.38; H 167: 0.00 0.00 0.00; Zn 65: 1.63 0.18 0.39; In 21: -1.41 0.74 -1.07; In 30: -1.03 -1.12 2.35; Zn 62: -0.52 -2.51 -0.73; O 96: -2.00 -1.32 -1.24; O 141: 2.26 -1.65 0.72; O 131: 1.60 2.17 0.80; O 153: 0.93 -0.35 2.97; O 118: -0.14 0.33 -2.86; O 148: -2.73 0.84 0.68; O 87: 2.54 0.61 -1.35; O 81: -0.44 2.61 -1.28; Zn 60: -3.07 -1.29 0.54; O 85: 0.88 -2.65 -2.00; In 0: 1.93 -0.86 -2.72; O 162: -1.07 -4.07 0.19; O 79: -1.72 0.60 3.51; In 5: -2.09 2.14 2.17; In 38: 2.21 -2.05 2.76; O 90: 0.42 -3.17 2.92; In 15: 2.64 2.73 -1.01; Ga 48: 0.10 2.17 -3.29; O 125: -0.19 2.89 2.69; In 8: 0.18 3.92 0.66", "about_this_form": ["In r²SCAN this form's highest filled level lies over the conduction edge or within 0.3 eV of it, so in a larger cell the band may take its electrons.", "Its H is bonded as at charge +1, and metals nearby trap the two further electrons. Except in Ga-rich films with no In, such forms nearly always lie over their site's form at +1 in HSE06, even with the Fermi level at the conduction edge."], "nuclei": [{"nucleus": "²H of atom 167", "is": "an H on metal", "neighbours_(and_how_many_O_each_metal_has)": "Zn at 1.68 Å (3 O), In at 1.92 Å (5 O); nearest O at 2.70 and 2.81 Å", "C_Q_MHz": {"r²SCAN": 0.067, "LAK": 0.069, "HSE06": 0.07}, "η": {"r²SCAN": 0.15, "LAK": 0.15, "HSE06": 0.14}}, {"nucleus": "¹⁷O of atom 90", "is": "the most changed O within 4 Å", "neighbours_(and_how_many_O_each_metal_has)": "In at 2.11 Å (6 O), In at 2.11 Å (5 O), In at 2.17 Å (6 O), In at 2.58 Å (4 O)", "from_the_defect_Å": 3.72, "in_the_perfect_film": "In at 2.14 Å (5 O), In at 2.16 Å (6 O), In at 2.24 Å (6 O), In at 2.31 Å (5 O)", "moved_from_there_Å": 0.15, "in_the_perfect_film_in_r²SCAN": {"C_Q_MHz": 1.65, "η": 0.38}, "C_Q_MHz": {"r²SCAN": -1.49, "LAK": -1.36, "HSE06": -1.71}, "η": {"r²SCAN": 0.23, "LAK": 0.44, "HSE06": 0.26}}, {"nucleus": "⁶⁷Zn of atom 65", "is": "the nearest metal to an H on metal", "neighbours": "O at 1.96, 2.01 and 2.03 Å; H at 1.68 Å; nearest metal In at 3.09 Å", "from_the_defect_Å": 1.68, "in_the_perfect_film": "O at 1.99, 2.00, 2.00 and 2.06 Å; nearest metal In at 3.12 Å", "moved_from_there_Å": 0.1, "in_the_perfect_film_in_r²SCAN": {"C_Q_MHz": 21.3, "η": 0.48}, "C_Q_MHz": {"r²SCAN": -17.6, "LAK": -17.7, "HSE06": -18.4}, "η": {"r²SCAN": 0.95, "LAK": 0.97, "HSE06": 0.9}}, {"nucleus": "¹¹⁵In of atom 30", "is": "a metal with a share of the trapped electrons", "neighbours": "O at 2.18, 2.19, 2.29 and 2.58 Å; nearest metal Zn at 2.72 Å", "from_the_defect_Å": 2.22, "in_the_perfect_film": "O at 2.05, 2.09, 2.12, 2.12 and 2.31 Å; nearest metal In at 3.19 Å", "moved_from_there_Å": 0.48, "s_electrons_gained_in_r²SCAN": 0.21, "in_the_perfect_film_in_r²SCAN": {"C_Q_MHz": -254, "η": 0.7}, "C_Q_MHz": {"r²SCAN": -320, "LAK": -331, "HSE06": -343}, "η": {"r²SCAN": 0.93, "LAK": 0.87, "HSE06": 0.88}}], "other_atoms_within_4_Å": {"columns": "the atom (and its neighbours), its distance from the defect in Å, C_Q in MHz in the perfect film in r²SCAN, the same here in r²SCAN, LAK and HSE06, and η here in r²SCAN", "rows": ["In 21 (5 O and 1 H, was 6 O) 1.92 -199 135 -133 144 1.00", "Zn 62 (3 O, was 4 O) 2.29 21.9 44.8 45.6 45.0 0.29", "O 96 (InGaZn2) 2.56 -2.55 2.94 2.80 3.02 0.48", "O 141 (In2Zn) 2.71 2.60 -2.87 -2.74 -2.94 0.84", "O 131 (In3Zn) 2.81 3.09 3.11 2.92 3.29 0.48", "O 153 (In2Ga) 2.82 2.08 2.66 2.50 2.71 0.71", "O 118 (In3Ga) 2.88 1.10 -1.55 -1.49 -1.62 0.46", "O 148 (In3Zn) 2.91 2.45 2.33 2.21 2.57 0.69", "O 87 (In3Zn) 2.94 -2.09 -2.32 -2.15 -2.47 0.64", "O 81 (In3Ga) 2.94 -1.43 -1.24 -1.18 -1.31 0.65", "Zn 60 (4 O, was 5 O) 2.99 -24.8 -17.3 -18.4 -18.6 0.83", "O 85 (In3Zn) 3.36 1.80 2.01 1.83 2.07 0.24", "In 0 (6 O) 3.44 -265 -253 -252 -267 0.38", "O 162 (In3Zn) 3.66 1.69 -2.02 -1.91 -2.04 0.94", "O 79 (In3) 3.66 6.09 5.68 5.27 5.91 0.48", "In 5 (5 O) 3.69 157 148 146 157 0.38", "In 38 (5 O) 3.70 265 238 234 251 0.68", "In 15 (6 O) 3.93 165 141 138 148 0.93", "Ga 48 (5 O) 3.94 7.4 13.8 14.1 14.3 0.52", "O 125 (In3Ga) 3.96 3.24 3.28 3.06 3.44 0.03", "In 8 (7 O) 3.98 160 -144 -142 -153 0.98"]}, "run_times": ["r²SCAN ground state, with core levels and field gradients, in VASP, 2 runs (168 atoms): 664 to 1,203 s each on 16 vCPUs (AMD EPYC, Intel Xeon).", "LAK ground state, with core levels and field gradients, in VASP (168 atoms): 1,116 s on 16 vCPUs (Intel Xeon).", "HSE06 ground state, with core levels and field gradients, in VASP (168 atoms): 3,029 s on 16 vCPUs (AMD EPYC)."]}